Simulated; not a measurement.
{"material": "amorphous SiO₂/largely crystalline HfO₂ with an oxide layer of 75% Sr and 25% Zr", "family": "dipole layers between amorphous silica and largely crystalline hafnia", "design": {"dopant": "Sr", "codopant": "Zr", "share": 25}, "added_cations_1e14_per_cm2": {"Sr": 5.44, "Zr": 1.81}, "method": "Learned potentials made this structure. NEP89 quenched the two films, and PET-MAD relaxed them, and then, with every mass set to 25 u, melted the middle of the stack at 5000 K, held it at 3200 K for 4.5 ps, cooled it to 1400 K in 9 ps and then to 100 K, and relaxed it. r²SCAN at 500 eV (PAW, Γ point, dipole correction) then relaxed it for up to 12 steps, towards 0.12 eV/Å. Atoms tagged 0 stayed where the potentials put them, and those tagged 2 moved as one body. The undoped stacks' and crystalline oxides' values were calculated beforehand in the DFT code, with the same PAW files. A threshold shift is the vacuum step of a blank, which is the same stack with a layer of HfO₂, less this stack's.", "check_against_measurements": "This method missed its check: for six elements, differences between mean shifts were 0.32 V off, where 0.25 was allowed and predicting no change gives 0.44. That supports a large change's direction, and not its size. The other quantities are unchecked. Measured with Sr alone, in other stacks: the most negative of five caps of unknown dose (Kirsch et al., Applied Physics Letters, 2008), whose shifts were 0.25 to 0.6 V in size (Sivasubramani et al., VLSI Symposium 2007). No measured shift was compared for Zr.", "limits": "There is no silicon channel, gate metal or fixed charge, and the layer was put at the interface by hand. The potentials have no explicit long-range electrostatics. PET-MAD's energies favour large dipoles more than r²SCAN's do, so it probably exaggerates differences between layers. The slab's free faces can set its gap. The melt's height is fixed by an assumed volume for each oxide, which the added thickness mostly repeats.", "note": "This is one small glass. Its step scatters from glass to glass by 0.6 to 1.2 V, depending on the layer, so only the mean of many is a prediction. A state's shares are as the DFT code divides it among the atoms, and another division would give other shares.", "zero_of_the_shifts": "The blank only adds HfO₂ to HfO₂, which should shift nothing, yet its vacuum step lies 0.26 ± 0.05 V from that of the stack with no layer, for an unknown cause. So the zero of these shifts is unsure by about that much, and those from the blank were mostly more negative than the measured ones.", "threshold_shift_of_all_cells_V": {"mean": -1.057, "standard_error": 0.075, "cells": 128, "mean_from_the_stack_with_no_layer": -0.793}, "r2SCAN": {"vacuum_step_hafnia_less_silica_eV": -1.241, "slab_gap_eV": 3.227, "highest_filled_state_shares": {"O": 0.95, "Si": 0.0, "Hf": 0.05, "Sr": 0.0, "Zr": 0.0}, "lowest_empty_state_shares": {"O": 0.41, "Si": 0.0, "Hf": 0.52, "Sr": 0.06, "Zr": 0.0}, "threshold_shift_V": -0.55, "largest_force_left_eV_per_angstrom": 0.096, "dopants": {"Sr": {"effective_coordination_number": 5.09, "oxygen_bond_angstrom": 2.538, "share_of_its_oxygens_on_Si": 0.41, "share_of_its_oxygens_on_Hf": 0.67}, "Zr": {"effective_coordination_number": 4.74, "oxygen_bond_angstrom": 2.06, "share_of_its_oxygens_on_Si": 0.22, "share_of_its_oxygens_on_Hf": 0.67}}, "Si_O_Si_bridges": 43, "oxygens_on_one_Si": 10, "O_O_bonds": 0}, "structure_from_the_learned_potentials": {"cell_angstrom": [10.5, 10.5, 29.0], "elements": "O O Si O Si O Si O O O O Si O Si O O Si O O O O O O Si O O O O Si O O O Si Si Si O O Si O O Si O Si O O Si Si O O Si O Si Si O Si Si O O O O O O O O O O O Si O O Si Si Hf O O Hf O Hf Hf O O O O O O Hf O Hf O O O O O Hf Hf O Hf Hf O O Hf Hf O O Hf Hf Hf O O Hf O Hf O O O O O O Hf Hf O O O Hf O Hf O O O O O O O O O O O O Hf O O O Hf Hf Sr O Sr Zr O Sr Sr O O O Zr O Sr O O Sr O O", "tags": "111000110001001010101111110011110111101001001100010100001011100110110101222222112212222211212222122111211211212111222212121211211121111121121121111111111111111111", "positions_angstrom": [[6.307, 5.447, 10.19], [3.616, 5.497, 9.827], [1.115, 7.586, 11.208], [10.055, 2.446, 8.91], [4.059, 4.326, 5.96], [10.076, 6.903, 7.752], [4.834, 5.361, 10.935], [3.473, 2.609, 14.876], [9.13, 8.247, 5.873], [6.52, 6.773, 7.715], [8.006, 0.011, 5.805], [5.593, 2.457, 10.993], [5.602, 4.932, 5.894], [1.937, 6.441, 5.652], [1.433, 7.371, 9.636], [5.473, 0.71, 6.543], [7.086, 1.755, 13.545], [7.048, 4.171, 7.947], [8.063, 9.518, 11.739], [9.766, 10.467, 7.658], [9.227, 0.352, 10.08], [6.038, 8.289, 10.268], [4.741, 1.411, 10.072], [3.24, 1.529, 9.422], [2.85, 3.06, 9.618], [10.175, 8.38, 11.189], [3.003, 5.303, 5.114], [2.064, 6.485, 7.278], [9.598, 9.898, 11.306], [8.9, 4.706, 9.684], [1.061, 4.617, 9.116], [4.551, 6.313, 12.176], [3.913, 1.186, 6.387], [7.567, 8.086, 11.096], [7.333, 4.347, 9.535], [6.06, 1.672, 12.293], [2.183, 8.798, 11.605], [9.46, 9.825, 6.168], [6.946, 2.944, 10.243], [7.665, 1.368, 8.0], [1.809, 9.397, 5.91], [8.186, 7.701, 9.618], [6.841, 5.403, 6.892], [6.835, 9.361, 7.919], [6.318, 2.637, 14.732], [10.273, 3.815, 9.797], [6.793, 7.977, 8.774], [0.389, 10.054, 5.384], [3.007, 0.001, 5.677], [1.918, 10.434, 11.693], [3.948, 2.685, 5.668], [2.718, 4.505, 8.892], [1.074, 7.456, 8.113], [0.328, 6.162, 5.347], [9.141, 1.09, 8.674], [9.542, 6.713, 6.225], [0.558, 3.222, 13.888], [3.537, 4.511, 7.441], [4.746, 3.779, 11.461], [5.049, 3.675, 16.719], [1.23, 6.327, 12.114], [3.166, 1.264, 7.832], [1.465, 8.93, 7.472], [10.357, 3.478, 11.394], [3.017, 0.354, 12.744], [2.218, 7.992, 5.148], [8.534, 2.388, 13.184], [4.892, 2.515, 15.607], [8.254, 5.712, 6.112], [2.211, 0.56, 10.207], [6.946, 0.243, 7.049], [9.776, 3.507, 12.971], [9.888, 8.791, 23.448], [2.885, 2.294, 21.88], [8.134, 4.698, 23.875], [8.137, 0.884, 22.36], [9.883, 2.296, 21.877], [4.636, 0.884, 22.363], [5.206, 6.916, 15.298], [8.41, 3.786, 20.143], [2.885, 7.541, 21.863], [1.137, 9.936, 23.88], [8.099, 0.4, 16.508], [8.14, 9.94, 23.881], [9.887, 5.014, 22.06], [6.387, 8.792, 23.452], [6.385, 10.268, 22.071], [1.138, 6.129, 22.343], [2.105, 6.844, 17.972], [4.552, 3.668, 19.898], [4.633, 9.939, 23.886], [1.156, 6.427, 20.269], [9.892, 7.542, 21.86], [2.887, 3.547, 23.461], [6.386, 3.55, 23.456], [8.134, 2.254, 23.832], [2.753, 2.661, 19.784], [9.885, 3.548, 23.459], [9.888, 10.268, 22.065], [6.763, 5.621, 14.969], [4.722, 0.456, 18.371], [4.499, 4.964, 18.264], [4.638, 2.252, 23.836], [2.618, 4.106, 18.206], [6.608, 9.873, 15.694], [1.137, 0.883, 22.359], [9.924, 2.476, 19.732], [1.022, 3.738, 20.099], [1.136, 7.493, 23.819], [10.002, 7.842, 19.852], [1.137, 4.692, 23.877], [0.731, 5.156, 18.526], [0.766, 5.337, 16.452], [3.473, 9.383, 18.777], [6.387, 5.015, 22.055], [8.139, 7.499, 23.814], [6.382, 2.294, 21.876], [2.888, 5.012, 22.063], [2.823, 7.663, 19.641], [8.137, 6.132, 22.341], [4.826, 8.879, 14.807], [4.638, 4.696, 23.877], [8.442, 8.921, 19.369], [2.886, 8.79, 23.451], [1.262, 1.17, 20.198], [8.019, 0.192, 18.451], [1.132, 2.249, 23.833], [4.412, 6.453, 19.924], [8.209, 1.207, 20.248], [4.487, 1.108, 20.21], [6.388, 7.545, 21.862], [4.991, 0.944, 16.238], [3.113, 6.588, 14.979], [9.529, 6.378, 18.683], [10.058, 0.769, 18.326], [1.082, 8.966, 19.682], [4.64, 7.498, 23.814], [1.451, 9.323, 16.625], [6.602, 3.086, 19.92], [2.886, 10.266, 22.067], [10.064, 3.512, 17.952], [6.207, 9.625, 17.916], [4.637, 6.131, 22.342], [1.397, 10.398, 18.34], [7.645, 3.911, 16.646], [7.098, 0.225, 14.001], [6.637, 7.332, 18.907], [8.383, 6.626, 14.145], [10.142, 7.3, 14.898], [2.559, 4.714, 13.131], [2.99, 0.04, 15.038], [7.188, 8.012, 15.434], [6.514, 1.75, 18.416], [7.486, 7.152, 12.379], [1.382, 7.142, 15.936], [5.02, 6.67, 17.195], [4.598, 8.813, 12.254], [6.489, 4.769, 18.664], [2.793, 1.386, 17.984], [1.284, 3.036, 16.131], [0.328, 0.154, 12.094], [9.08, 4.907, 13.412]]}, "structure_after_r2SCAN": {"cell_angstrom": [10.5, 10.5, 29.0], "elements": "O O Si O Si O Si O O O O Si O Si O O Si O O O O O O Si O O O O Si O O O Si Si Si O O Si O O Si O Si O O Si Si O O Si O Si Si O Si Si O O O O O O O O O O O Si O O Si Si Hf O O Hf O Hf Hf O O O O O O Hf O Hf O O O O O Hf Hf O Hf Hf O O Hf Hf O O Hf Hf Hf O O Hf O Hf O O O O O O Hf Hf O O O Hf O Hf O O O O O O O O O O O O Hf O O O Hf Hf Sr O Sr Zr O Sr Sr O O O Zr O Sr O O Sr O O", "tags": "111000110001001010101111110011110111101001001100010100001011100110110101222222112212222211212222122111211211212111222212121211211121111121121121111111111111111111", "positions_angstrom": [[6.332, 5.4, 10.197], [3.65, 5.436, 9.879], [1.132, 7.53, 11.184], [10.055, 2.446, 8.91], [4.059, 4.326, 5.96], [10.076, 6.903, 7.752], [4.886, 5.279, 10.969], [3.56, 2.33, 14.77], [9.13, 8.247, 5.873], [6.52, 6.773, 7.715], [8.006, 0.011, 5.805], [5.651, 2.378, 10.937], [5.602, 4.932, 5.894], [1.937, 6.441, 5.652], [1.49, 7.347, 9.618], [5.473, 0.71, 6.543], [7.126, 1.481, 13.423], [7.048, 4.171, 7.947], [8.11, 9.438, 11.709], [9.766, 10.467, 7.658], [9.224, 0.345, 10.08], [6.079, 8.234, 10.275], [4.781, 1.389, 9.977], [3.251, 1.502, 9.416], [2.843, 3.028, 9.638], [10.206, 8.342, 11.118], [3.003, 5.303, 5.114], [2.064, 6.485, 7.278], [9.631, 9.86, 11.272], [8.927, 4.695, 9.698], [1.085, 4.602, 9.117], [4.636, 6.205, 12.24], [3.913, 1.186, 6.387], [7.649, 8.01, 11.054], [7.365, 4.322, 9.532], [6.102, 1.491, 12.171], [2.2, 8.723, 11.619], [9.46, 9.825, 6.168], [7.006, 2.902, 10.219], [7.665, 1.368, 8.0], [1.809, 9.397, 5.91], [8.219, 7.691, 9.549], [6.841, 5.403, 6.892], [6.835, 9.361, 7.919], [6.404, 2.365, 14.625], [10.296, 3.798, 9.793], [6.793, 7.977, 8.774], [0.389, 10.054, 5.384], [3.007, 0.001, 5.677], [1.955, 10.365, 11.679], [3.948, 2.685, 5.668], [2.742, 4.478, 8.909], [1.074, 7.456, 8.113], [0.328, 6.162, 5.347], [9.141, 1.09, 8.674], [9.542, 6.713, 6.225], [0.599, 2.928, 13.801], [3.537, 4.511, 7.441], [4.805, 3.684, 11.452], [5.156, 3.335, 16.626], [1.216, 6.248, 12.061], [3.166, 1.264, 7.832], [1.465, 8.93, 7.472], [10.402, 3.382, 11.363], [3.075, 0.269, 12.713], [2.218, 7.992, 5.148], [8.601, 2.056, 13.054], [4.978, 2.214, 15.488], [8.254, 5.712, 6.112], [2.256, 0.497, 10.196], [6.946, 0.243, 7.049], [9.802, 3.23, 12.918], [10.001, 8.438, 23.288], [2.998, 1.94, 21.719], [8.246, 4.344, 23.714], [8.25, 0.53, 22.199], [9.996, 1.942, 21.716], [4.748, 0.53, 22.202], [5.209, 6.604, 15.096], [8.501, 3.433, 20.001], [2.998, 7.188, 21.702], [1.249, 9.582, 23.72], [8.218, -0.027, 16.331], [8.252, 9.586, 23.72], [10.0, 4.661, 21.9], [6.5, 8.439, 23.292], [6.498, 9.915, 21.91], [1.251, 5.776, 22.182], [2.186, 6.534, 17.831], [4.65, 3.333, 19.758], [4.746, 9.586, 23.725], [1.257, 6.092, 20.112], [10.004, 7.188, 21.7], [3.0, 3.194, 23.3], [6.499, 3.197, 23.296], [8.247, 1.9, 23.671], [2.847, 2.346, 19.637], [9.998, 3.195, 23.298], [10.001, 9.915, 21.904], [6.764, 5.322, 14.804], [4.817, 0.13, 18.222], [4.596, 4.64, 18.128], [4.751, 1.898, 23.676], [2.715, 3.792, 18.07], [6.649, 9.554, 15.569], [1.249, 0.529, 22.198], [10.012, 2.141, 19.581], [1.115, 3.401, 19.958], [1.249, 7.14, 23.658], [10.1, 7.51, 19.699], [1.25, 4.338, 23.716], [0.82, 4.827, 18.384], [0.845, 5.016, 16.324], [3.575, 9.063, 18.641], [6.499, 4.662, 21.894], [8.252, 7.146, 23.653], [6.494, 1.941, 21.715], [3.001, 4.659, 21.902], [2.918, 7.338, 19.489], [8.25, 5.779, 22.18], [4.833, 8.594, 14.703], [4.751, 4.343, 23.716], [8.541, 8.582, 19.206], [2.999, 8.437, 23.29], [1.378, 0.831, 20.046], [8.131, -0.155, 18.282], [1.245, 1.895, 23.673], [4.516, 6.131, 19.755], [8.315, 0.85, 20.092], [4.631, 0.769, 20.056], [6.501, 7.192, 21.701], [5.078, 0.64, 16.099], [3.11, 6.273, 14.848], [9.63, 6.059, 18.516], [10.155, 0.444, 18.172], [1.176, 8.635, 19.536], [4.753, 7.145, 23.653], [1.519, 8.995, 16.516], [6.695, 2.73, 19.76], [2.999, 9.913, 21.906], [10.157, 3.18, 17.812], [6.291, 9.292, 17.751], [4.75, 5.778, 22.181], [1.49, 10.08, 18.218], [7.738, 3.659, 16.488], [7.027, -0.051, 13.868], [6.731, 6.999, 18.711], [8.412, 6.37, 14.049], [10.142, 7.019, 14.85], [2.5, 4.511, 13.0], [3.03, -0.242, 14.982], [7.205, 7.691, 15.271], [6.641, 1.407, 18.244], [7.624, 6.992, 12.269], [1.418, 6.848, 15.826], [5.08, 6.314, 17.0], [4.651, 8.737, 12.213], [6.592, 4.444, 18.527], [2.895, 1.06, 17.835], [1.399, 2.735, 16.006], [0.366, 0.099, 12.062], [9.075, 4.584, 13.423]]}, "run_times": ["melt and quench of 2 cells with the learned potential PET-MAD, 64 runs (162 atoms): 3,407 to 6,170 s each on 4 vCPUs (AMD EPYC).", "r²SCAN relaxation, 128 runs (162 atoms): 111 to 1,262 s each on 16 vCPUs (AMD EPYC, Intel Xeon).", "HSE06 single point, 4 runs (162 atoms): 439 to 702 s each on 16 vCPUs (AMD EPYC)."]}